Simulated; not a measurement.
{"formula": "BaSeF6", "space_group": "R-3m", "property": "elastic stiffness", "method": {"name": "r²SCAN, from the stresses under strains of about 1% with the atoms relaxed, at 0 K", "program": "dft", "known_error": "In our tests of r²SCAN on semiconductors and insulators without moments, the bulk modulus was typically 6% from the measured one (167 crystals), and the shear modulus 4%, mostly too high (57)."}, "notes": ["The constants are the independent ones, in Voigt's notation, with x along a and y in the plane of a and b.", "The first three moduli are a polycrystal's, as Hill's means of Reuss's and Voigt's bounds, and they give the sound speeds and the Debye temperature. The hydrostatic bulk modulus is a single crystal's, in the limit of zero pressure. The minimum conductivity is Cahill's estimate of what vibrations alone would carry in the same solid fully disordered, at high temperature, and isn't the crystal's.", "An elastically stable crystal can still have unstable vibrations.", "The remaining notes are on the crystal's structure and ground state.", "The gap of a halide in r²SCAN is typically 25 to 35% too narrow, by our tests."], "values": {"bulk_modulus_GPa": 55.5, "shear_modulus_GPa": 24.0, "young_modulus_GPa": 62.9, "poisson_ratio": 0.31, "elastically_stable": true, "elastic_constants_GPa": {"C11": 92.1, "C12": 41.0, "C13": 29.3, "C33": 117, "C44": 17.3, "C14": -3.0}, "density_g_per_cm3": 4.61, "hydrostatic_bulk_modulus_GPa": 55.5, "bulk_modulus_bounds_GPa": [55.5, 55.6], "shear_modulus_bounds_GPa": [22.5, 25.5], "universal_anisotropy_index": 0.65, "bulk_over_shear_modulus": 2.31, "young_moduli_along_x_y_z_GPa": [70.4, 70.4, 104], "linear_compressibilities_along_x_y_z_per_TPa": [6.33, 6.33, 5.37], "longitudinal_sound_speed_km_per_s": 4.36, "transverse_sound_speed_km_per_s": 2.28, "mean_sound_speed_km_per_s": 2.55, "debye_temperature_K": 309, "minimum_lattice_thermal_conductivity_W_per_m_K": 0.82}, "structure": {"cell": {"a": 7.506, "c": 7.316}, "sites": [["Ba", "3a", 0, 0, 0], ["Se", "3b", 0, 0, 0.5], ["F", "18h", 0.1176, 0.8824, 0.6639]], "relaxed_in": "r²SCAN", "starting_structure": "a calculated one from the Alexandria database"}, "ground_state": {"method": "r²SCAN", "program": "dft", "energy_above_hull_meV_per_atom": 44, "magnetic_order": "none"}, "run_times": {"this_property": ["r²SCAN relaxation in a fixed cell for the elastic constants, 4 runs (8 atoms, 160 k-points): from 8 s (3 steps) to 11 s (4 steps) on 16 vCPUs (AMD EPYC), summing to 36 s."]}}